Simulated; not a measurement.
{"series": "Ions by the loss of Me from BMe₃₋ₙ(OH)ₙ, in the gas", "what_changes": "the number of Me ligands that OH replaces, n", "about": "These values are gathered from the members' own records, and the series may have further members that aren't given here. A pair of members is compared in the methods that have both. The methods disagree on it if two put it in opposite orders, each by more than any stated margin, and it's otherwise too close to tell if one is within that margin. Signs are counted likewise. A percentage is null where the mean size is within the margin. Agreement between methods doesn't show that they're right.", "quantities": [{"quantity": "the threshold at 0 K of dissociative attachment, with the electron on what is lost, in eV", "methods_and_checks": ["A threshold is the least energy that an electron has to bring for the parts at rest, with no barrier or resonance calculated, and a negative one means that the step gives out energy. Single points in PySCF, in a triple-zeta basis with diffuse functions (quadruple zeta for CCSD(T)), on ωB97X-D3(BJ) structures, with a shared spin–orbit shift and, unless the value is vertical, zero-point energy. A member may never have been made. Each ion has the lowest form that any start reached. Other isomers weren't searched for, and may lie lower. Thresholds of attachment aren't checked against measurements."], "members": [{"member": "e⁻ + BMe3 → BMe2 + CH3⁻", "ωB97M-V": 4.43, "PBE0-D3(BJ)": 4.37, "r²SCAN-D4": 4.2, "B2GP-PLYP-D3(BJ)": 4.37, "CCSD(T)": 4.35}, {"member": "e⁻ + BMe2(OH) → BMe(OH) + CH3⁻", "ωB97M-V": 4.42, "PBE0-D3(BJ)": 4.36, "r²SCAN-D4": 4.2, "B2GP-PLYP-D3(BJ)": 4.36, "CCSD(T)": 4.33}, {"member": "e⁻ + BMe(OH)2 → B(OH)2 + CH3⁻", "ωB97M-V": 4.51, "PBE0-D3(BJ)": 4.44, "r²SCAN-D4": 4.28, "B2GP-PLYP-D3(BJ)": 4.45, "CCSD(T)": 4.42}], "agreement": {"margin": 0.05, "all methods": {"on_each_member's_sign": {"agree": 3, "disagree": 0}, "on_each_pair's_order": {"agree": 2, "disagree": 0, "too_close_to_tell": 1}}, "PBE0-D3(BJ) against ωB97M-V": {"on_each_member's_sign": {"agree": 3, "disagree": 0}, "on_each_pair's_order": {"agree": 2, "disagree": 0, "too_close_to_tell": 1}, "mean_difference": -0.0633, "mean_absolute_difference_as_percent_of_the_mean_size": 1.4, "mean_absolute_difference_in_changes_between_members_as_percent_of_their_mean_size": 11.1}, "r²SCAN-D4 against ωB97M-V": {"on_each_member's_sign": {"agree": 3, "disagree": 0}, "on_each_pair's_order": {"agree": 2, "disagree": 0, "too_close_to_tell": 1}, "mean_difference": -0.227, "mean_absolute_difference_as_percent_of_the_mean_size": 5.1, "mean_absolute_difference_in_changes_between_members_as_percent_of_their_mean_size": 11.1}, "B2GP-PLYP-D3(BJ) against ωB97M-V": {"on_each_member's_sign": {"agree": 3, "disagree": 0}, "on_each_pair's_order": {"agree": 2, "disagree": 0, "too_close_to_tell": 1}, "mean_difference": -0.06, "mean_absolute_difference_as_percent_of_the_mean_size": 1.3, "mean_absolute_difference_in_changes_between_members_as_percent_of_their_mean_size": 0.0}, "CCSD(T) against ωB97M-V": {"on_each_member's_sign": {"agree": 3, "disagree": 0}, "on_each_pair's_order": {"agree": 2, "disagree": 0, "too_close_to_tell": 1}, "mean_difference": -0.0867, "mean_absolute_difference_as_percent_of_the_mean_size": 1.9, "mean_absolute_difference_in_changes_between_members_as_percent_of_their_mean_size": 11.1}}}, {"quantity": "the threshold at 0 K of dissociative ionisation, in eV", "methods_and_checks": ["A threshold is the least energy that an electron has to bring for the parts at rest, with no barrier or resonance calculated, and a negative one means that the step gives out energy. Single points in PySCF, in a triple-zeta basis with diffuse functions (quadruple zeta for CCSD(T)), on ωB97X-D3(BJ) structures, with a shared spin–orbit shift and, unless the value is vertical, zero-point energy. A member may never have been made. Each ion has the lowest form that any start reached. Other isomers weren't searched for, and may lie lower. The check that follows covers only the members that are marked as within it. On 16 measured thresholds of dissociative ionisation (of halomethanes, three hydrides and three carbonyls), ωB97M-V is off by a mean of 0.25 eV (2.1%), which passes the limit of 3% that was set beforehand, as do its trends."], "members": [{"member": "e⁻ + BMe3 → BMe2⁺ + CH3 + 2 e⁻", "ωB97M-V": 10.35, "PBE0-D3(BJ)": 10.37, "r²SCAN-D4": 10.18, "B2GP-PLYP-D3(BJ)": 10.31, "CCSD(T)": 10.47}, {"member": "e⁻ + BMe2(OH) → BMe(OH)⁺ + CH3 + 2 e⁻", "ωB97M-V": 10.5, "PBE0-D3(BJ)": 10.54, "r²SCAN-D4": 10.37, "B2GP-PLYP-D3(BJ)": 10.46, "CCSD(T)": 10.6}, {"member": "e⁻ + BMe(OH)2 → B(OH)2⁺ + CH3 + 2 e⁻", "ωB97M-V": 11.2, "PBE0-D3(BJ)": 11.22, "r²SCAN-D4": 11.06, "B2GP-PLYP-D3(BJ)": 11.14, "CCSD(T)": 11.29}], "agreement": {"margin": 0.05, "all methods": {"on_each_member's_sign": {"agree": 3, "disagree": 0}, "on_each_pair's_order": {"agree": 3, "disagree": 0}}, "PBE0-D3(BJ) against ωB97M-V": {"on_each_member's_sign": {"agree": 3, "disagree": 0}, "on_each_pair's_order": {"agree": 3, "disagree": 0}, "mean_difference": 0.0267, "mean_absolute_difference_as_percent_of_the_mean_size": 0.2, "mean_absolute_difference_in_changes_between_members_as_percent_of_their_mean_size": 2.4}, "r²SCAN-D4 against ωB97M-V": {"on_each_member's_sign": {"agree": 3, "disagree": 0}, "on_each_pair's_order": {"agree": 3, "disagree": 0}, "mean_difference": -0.147, "mean_absolute_difference_as_percent_of_the_mean_size": 1.4, "mean_absolute_difference_in_changes_between_members_as_percent_of_their_mean_size": 4.7}, "B2GP-PLYP-D3(BJ) against ωB97M-V": {"on_each_member's_sign": {"agree": 3, "disagree": 0}, "on_each_pair's_order": {"agree": 3, "disagree": 0}, "mean_difference": -0.0467, "mean_absolute_difference_as_percent_of_the_mean_size": 0.4, "mean_absolute_difference_in_changes_between_members_as_percent_of_their_mean_size": 2.4}, "CCSD(T) against ωB97M-V": {"on_each_member's_sign": {"agree": 3, "disagree": 0}, "on_each_pair's_order": {"agree": 3, "disagree": 0}, "mean_difference": 0.103, "mean_absolute_difference_as_percent_of_the_mean_size": 1.0, "mean_absolute_difference_in_changes_between_members_as_percent_of_their_mean_size": 3.5}}}, {"quantity": "the threshold at 0 K of dissociative attachment, with the electron on what remains, in eV", "methods_and_checks": ["A threshold is the least energy that an electron has to bring for the parts at rest, with no barrier or resonance calculated, and a negative one means that the step gives out energy. Single points in PySCF, in a triple-zeta basis with diffuse functions (quadruple zeta for CCSD(T)), on ωB97X-D3(BJ) structures, with a shared spin–orbit shift and, unless the value is vertical, zero-point energy. A member may never have been made. Each ion has the lowest form that any start reached. Other isomers weren't searched for, and may lie lower. Thresholds of attachment aren't checked against measurements."], "members": [{"member": "e⁻ + BMe3 → BMe2⁻ + CH3", "ωB97M-V": 4.43, "PBE0-D3(BJ)": 4.41, "r²SCAN-D4": 4.23, "B2GP-PLYP-D3(BJ)": 4.36, "CCSD(T)": 4.24}, {"member": "e⁻ + BMe2(OH) → BMe(OH)⁻ + CH3", "ωB97M-V": 4.28, "PBE0-D3(BJ)": 4.29, "r²SCAN-D4": 4.12, "B2GP-PLYP-D3(BJ)": 4.25, "CCSD(T)": 4.14}, {"member": "e⁻ + BMe(OH)2 → B(OH)2⁻ + CH3", "ωB97M-V": 4.0, "PBE0-D3(BJ)": 4.04, "r²SCAN-D4": 3.87, "B2GP-PLYP-D3(BJ)": 4.0, "CCSD(T)": 3.91}], "agreement": {"margin": 0.05, "all methods": {"on_each_member's_sign": {"agree": 3, "disagree": 0}, "on_each_pair's_order": {"agree": 3, "disagree": 0}}, "PBE0-D3(BJ) against ωB97M-V": {"on_each_member's_sign": {"agree": 3, "disagree": 0}, "on_each_pair's_order": {"agree": 3, "disagree": 0}, "mean_difference": 0.01, "mean_absolute_difference_as_percent_of_the_mean_size": 0.6, "mean_absolute_difference_in_changes_between_members_as_percent_of_their_mean_size": 14.0}, "r²SCAN-D4 against ωB97M-V": {"on_each_member's_sign": {"agree": 3, "disagree": 0}, "on_each_pair's_order": {"agree": 3, "disagree": 0}, "mean_difference": -0.163, "mean_absolute_difference_as_percent_of_the_mean_size": 3.9, "mean_absolute_difference_in_changes_between_members_as_percent_of_their_mean_size": 16.3}, "B2GP-PLYP-D3(BJ) against ωB97M-V": {"on_each_member's_sign": {"agree": 3, "disagree": 0}, "on_each_pair's_order": {"agree": 3, "disagree": 0}, "mean_difference": -0.0333, "mean_absolute_difference_as_percent_of_the_mean_size": 0.8, "mean_absolute_difference_in_changes_between_members_as_percent_of_their_mean_size": 16.3}, "CCSD(T) against ωB97M-V": {"on_each_member's_sign": {"agree": 3, "disagree": 0}, "on_each_pair's_order": {"agree": 3, "disagree": 0}, "mean_difference": -0.14, "mean_absolute_difference_as_percent_of_the_mean_size": 3.3, "mean_absolute_difference_in_changes_between_members_as_percent_of_their_mean_size": 23.3}}}]}